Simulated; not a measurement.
{"formula": "ScAu2", "space_group": "I4/mmm", "property": "phonon-limited electrical resistivity", "method": {"name": "Harmonic phonons and their coupling to the electrons by linear response in r²SCAN, without spin–orbit coupling, and then the Boltzmann equation, whose result our own script scales to the converged plasma energy", "program": "dft", "known_error": "In our tests it gave 0.35 to 1.6 times the measured resistivities of 37 compounds, and typically 0.85 times."}, "notes": ["The mesh of phonons stands for a supercell 13 Å wide. The electrons' smearing of 0.4 eV, with which the phonons were calculated, can hide a weak charge-density wave. For the sums over the Fermi surface, the phonons and their coupling were interpolated onto a much denser mesh.", "The resistivity that is given without an axis is the inverse of the conductivity's mean over directions, the mean free path is a mean too, and the plasma energy a root mean square.", "Spin–orbit coupling is left out, which may matter with Au.", "In our tests on 20 superconductors, λ in r²SCAN was typically 1.5 times the value inferred from experiment."], "caution": "Some of these results are doubtful; see the notes after them.", "structure": {"cell": {"a": 3.542, "c": 8.757}, "sites": [["Sc", "2a", 0, 0, 0], ["Au", "4e", 0, 0, 0.3368]], "relaxed_in": "r²SCAN", "starting_structure": "a calculated one from the Materials Project"}, "values": {"resistivity_300K_microohm_cm": 10, "resistivity_by_axis_300K_microohm_cm": {"a": 9.6, "c": 11}, "resistivity_rise_300K_percent_per_K": 0.35, "resistivity_77K_microohm_cm": 1.9, "resistivity_of_8nm_wire_along_best_of_three_axes_300K_microohm_cm": 24, "current_weighted_mean_free_path_300K_nm": 17, "drude_lifetime_300K_fs": 23, "electronic_thermal_conductivity_by_wiedemann_franz_300K_W_per_m_K": 73, "plasma_energy_eV": 4.6, "plasma_energy_by_axis_eV": {"a": 4.8, "c": 4.2}, "root_mean_square_fermi_speed_1e6_m_per_s": 0.67, "states_of_both_spins_at_fermi_level_per_eV_per_atom": 0.33, "electron_phonon_coupling_lambda": 0.18, "transport_electron_phonon_coupling": 0.19, "phonon_energy_below_which_half_of_the_transport_coupling_lies_meV": 11, "phonon_energy_below_which_half_of_the_resistivity_at_77K_lies_meV": 9.4}, "ground_state": {"method": "r²SCAN", "program": "dft", "energy_above_hull_meV_per_atom": 0, "magnetic_order": "none"}, "notes_on_the_results": {"notes": ["In μΩ cm, the resistivity is 1207 times the transport coupling, λ_tr, over the square of the plasma energy in eV, times 0.97 for how fully 300 K excites the phonons, and times 0.97 for the rest: the current favours the states that scatter least, and the bands change within kT of the Fermi level. The rise with temperature and the value at 77 K are by Ziman's formula, which at 77 K lay 10 to 80% above the full Boltzmann equation in our tests.", "The wire is a square one along a, the best of three directions at right angles, whose walls scatter every electron diffusely. Wires in other directions may differ: in our two tests on cubic metals, they gave up to 7% more in NiAl, and about twice as much in ReO₃.", "The mean free path isn't scaled to the converged plasma energy, and its convergence with the mesh for the Fermi surface wasn't checked. With an eighth of the points on the mesh for the Fermi surface, the resistivity comes out within 1%, and the wire's differs by 1%. The full mesh's density of states is within 3% of the converged one. The phonons' own mesh wasn't refined. At q = (0.5, 0, 0.5) in the reciprocal axes of the cell that is given, where a distortion would double the primitive cell, the phonons are merely interpolated, so an instability there could be missed."]}, "run_times": {"this_property": ["r²SCAN single point (3 atoms, 200 k-points): 3 s on 4 vCPUs (Intel Xeon 6975P-C).", "r²SCAN relaxation (3 atoms, 864 k-points, 4 steps): 6 s on 4 vCPUs (AMD EPYC 9R45).", "r²SCAN relaxation (3 atoms, 4,000 k-points, 3 steps): 9 s on 16 vCPUs (AMD EPYC).", "r²SCAN DFPT electron–phonon coupling with its ground state, Boltzmann resistivity and Eliashberg equations (3 atoms, 864 k-points, 32-point q-mesh, 16,384-point fine k- and q-mesh): 35 min on 16 vCPUs (AMD EPYC).", "Together these used 9.3 vCPU-hours."]}}